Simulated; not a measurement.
{"formula": "Zr21S8", "space_group": "I4/m", "property": "relaxed structure and formation energy", "method": {"name": "r²SCAN", "program": "dft", "known_error": "On compounds other than oxides and halides in our tests, it missed measured formation enthalpies by 0.06 eV per atom and volumes by 1.6% on average."}, "notes": ["A learned potential took the relaxation's first steps, and DFT finished it. No distortion of lower symmetry was looked for, except any that an order of spins or orbitals brings, so the crystal may be unstable against one.", "The hull is built from a list of measured and predicted phases of these elements, in the same method. Most of those were relaxed by a learned potential and then loosely by DFT, which in a few left the potential's cell as it was.", "In our tests the cohesive energies of 22 transition metals missed by 0.4 eV per atom on average, and a compound carries its elements' errors in proportion.", "The states at the Fermi level are averaged over about 0.1 eV.", "A label such as Zr1 counts that element's sites, in the structure's order.", "The formation energy is relative to ω-Zr (lower in r²SCAN than its usual form) and orthorhombic S₈.", "Our list of phases has no other structure of this formula, so none was compared."], "values": {"formation_energy_eV_per_atom": -1.024, "energy_above_hull_meV_per_atom": 12, "cohesive_energy_eV_per_atom": 5.96, "band_gap_eV": 0.0, "states_at_fermi_level_per_eV_per_atom": 0.72, "unenhanced_sommerfeld_coefficient_mJ_per_K2_per_mol_of_atoms": 1.69, "density_g_per_cm3": 6.28, "volume_Å3_per_atom": 19.79, "magnetic_order": "none", "dimensions_of_bonding": 3, "is_polar": false, "nearest_neighbours_Å": {"Zr–S": 2.6}, "neighbours": {"Zr1": "4 S at 2.67 Å and 10 Zr (8 at 3.12 and 2 at 3.55 Å)", "Zr2": "3 S (1 at 2.60 and 2 at 2.72 Å) and 10 Zr at 3.10 to 3.60 Å", "Zr3": "1 S at 2.81 Å and 12 Zr at 3.03 to 3.55 Å", "Zr4": "2 S at 2.67 Å (83° apart) and 12 Zr at 3.10 to 3.63 Å", "Zr5": "4 S (1 at 2.64, 2 at 2.71 and 1 at 2.78 Å) and 10 Zr at 3.11 to 3.63 Å", "Zr6": "4 S (2 at 2.67 and 2 at 2.69 Å) and 11 Zr at 3.12 to 3.64 Å", "S1": "7 Zr at 2.60 to 2.69 Å", "S2": "8 Zr at 2.67 to 2.81 Å"}, "lowest_mixture_of_other_formulas": [{"formula": "Zr2S", "space_group": "Pnnm", "share_of_atoms": 0.621, "formation_energy_eV_per_atom": -1.25, "structure_is_from": "the Materials Project"}, {"formula": "Zr9S2", "space_group": "I4_1/amd", "share_of_atoms": 0.379, "formation_energy_eV_per_atom": -0.687, "structure_is_from": "the Materials Project"}], "energy_above_that_mixture_meV_per_atom": 12}, "structure": {"cell": {"a": 17.984, "c": 3.55}, "sites": [["Zr", "2a", 0, 0, 0], ["Zr", "8h", 0.0329, 0.2735, 0], ["Zr", "8h", 0.0845, 0.5466, 0], ["Zr", "8h", 0.1909, 0.3961, 0], ["Zr", "8h", 0.1944, 0.8, 0], ["Zr", "8h", 0.3645, 0.4544, 0], ["S", "8h", 0.067, 0.1328, 0], ["S", "8h", 0.2053, 0.6458, 0]], "relaxed_in": "r²SCAN", "before_relaxation": {"source": "a calculated one from the Materials Project", "space_group": "I4/m", "cell": {"a": 17.976, "c": 3.537}, "sites": [["Zr", "2a", 0, 0, 0], ["Zr", "8h", 0.0337, 0.2737, 0], ["Zr", "8h", 0.0835, 0.5479, 0], ["Zr", "8h", 0.1915, 0.396, 0], ["Zr", "8h", 0.1947, 0.8002, 0], ["Zr", "8h", 0.3645, 0.4547, 0], ["S", "8h", 0.0672, 0.1328, 0], ["S", "8h", 0.2048, 0.6461, 0]]}}, "notes_on_the_results": {"notes": ["The relaxed crystal is itself among the listed phases, one from the Materials Project, and the Materials Project or the COD lists a sample in its space group.", "No lower state came from starting with parallel or opposed spins."]}, "run_times": {"relaxation_and_ground_state": ["r²SCAN single point (29 atoms, 20 k-points, spin-polarised): 4.4 min on 4 vCPUs (AMD EPYC).", "r²SCAN single point, 11 runs: from 8 s (29 atoms, 80 k-points, light settings) to 12 min (58 atoms, 48 k-points, spin-polarised, light settings) on 16 vCPUs, summing to 32 min.", "r²SCAN relaxation (29 atoms, 96 k-points, 6 steps): 86 s on 16 vCPUs (AMD EPYC).", "r²SCAN single point with band energies (29 atoms, 96 k-points, bands at 100 k-points): 57 s on 16 vCPUs (AMD EPYC).", "Together these used 9.4 vCPU-hours."]}}